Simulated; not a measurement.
{"formula": "NaCSO3Cl3·H2O", "space_group": "P2_1/c", "property": "spin–orbit splittings at the band edges", "method": {"name": "r²SCAN with spin–orbit coupling", "program": "dft", "known_error": "In our tests on 11 semiconductors with no atom heavier than tellurium, r²SCAN's split-off energies were typically 5% under the measured ones (in Carrier and Wei, arXiv:cond-mat/0403409), while its gaps are usually too narrow, and its spin splittings have had only one test against measurement (Sakano et al., arXiv:1205.3005)."}, "notes": ["The bands, and so the gap, were made self-consistent with spin–orbit coupling, with no atom moved.", "The crystal has an inversion, which with time reversal keeps every level twofold, so no band's spins are split.", "Coordinates of k are in the reciprocal axes of the conventional cell.", "The remaining notes are on the crystal's structure and ground state.", "The gap in r²SCAN+rVV10 is typically 20 to 30% too narrow, by our tests."], "structure": {"cell": {"a": 12.31, "b": 5.778, "c": 10.454, "beta": 105.18}, "sites": [["Na", "4e", 0.0964, 0.0478, 0.2242], ["H", "4e", 0.1275, -0.012, 0.8138], ["H", "4e", 0.1165, 0.1429, 0.9315], ["C", "4e", 0.3221, 0.583, 0.0573], ["S", "4e", 0.1732, 0.5446, 0.0639], ["Cl", "4e", 0.342, 0.0776, 0.4198], ["Cl", "4e", 0.3461, 0.62, 0.5354], ["Cl", "4e", 0.4119, 0.0203, 0.7062], ["O", "4e", 0.0825, 0.1096, 0.8384], ["O", "4e", 0.107, 0.6187, 0.9345], ["O", "4e", 0.1638, 0.6912, 0.1735], ["O", "4e", 0.166, 0.2025, 0.5894]], "relaxed_in": "r²SCAN+rVV10", "starting_structure": "a measured one from the Crystallography Open Database"}, "values": {"r²SCAN_gap_without_the_coupling_eV": 5.03, "r²SCAN_gap_with_the_coupling_eV": 5.03, "valence_top_at": "near k = (0.38, 0, −0.08)", "conduction_bottom_at": "near k = (0.5, 0.33, 0)", "valence_spin_splitting_meV": 0, "valence_spin_splitting_coefficient_α_eV_Å": 0, "conduction_spin_splitting_meV": 0, "conduction_spin_splitting_coefficient_α_eV_Å": 0}, "ground_state": {"method": "r²SCAN+rVV10", "program": "dft", "energy_above_hull_meV_per_atom": 138, "magnetic_order": "none"}, "notes_on_the_results": {"notes": ["Without the coupling, neither edge is a threefold level that lies clear of the other bands, so no split-off energy is given.", "The remaining notes are on the crystal's structure and ground state.", "Its volume ends 7% smaller than in the measured structure from which it began. The calculation leaves out thermal and zero-point expansion."]}, "run_times": {"this_property": ["r²SCAN single point, 2 runs (48 atoms): 9 s (18 k-points) and 16 s (60 k-points) on 16 vCPUs (AMD EPYC).", "r²SCAN single point with band energies, 3 runs (48 atoms, 18 k-points): from 13 s (bands at 17 k-points) to 27 s (bands at 49 k-points) on 16 vCPUs (AMD EPYC), summing to 64 s.", "r²SCAN+SOC single point with band energies (48 atoms, 18 k-points, with a search for the band edges over many further k-points): 40 s on 16 vCPUs (AMD EPYC).", "Together these used 34 vCPU-minutes."]}}